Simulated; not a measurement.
{"formula": "KSe3", "space_group": "C2", "property": "electric field gradients and quadrupole couplings", "method": {"name": "r²SCAN+rVV10", "program": "dft", "known_error": "In our tests on 74 crystals, 83 quadrupole couplings of various elements lay typically 10% from the measured ones, and within 25% four times in five, though small ones can be far off."}, "notes": ["The gradients are for atoms at rest. Vzz is the tensor's principal value of largest size. A coupling is the size of eQVzz/h, for the isotope's tabulated quadrupole moment Q (Stone, IAEA, INDC(NDS)-0833, 2021). A site's number counts its element's sites in the structure's order."], "caution": "The crystal's structure or ground state is in some doubt; see the notes after the results.", "values": {"sites": {"K": {"Vzz_1e21_V_per_m2": -1.36, "asymmetry": 0.5, "Vzz_axis": "towards a neighbouring Se", "isotope": "39K", "quadrupole_coupling_size_MHz": 1.99, "highest_NQR_line_MHz": 1.03}, "Se1": {"Vzz_1e21_V_per_m2": -53.9, "asymmetry": 0.52}, "Se2": {"Vzz_1e21_V_per_m2": -56.1, "asymmetry": 0.4}, "Se3": {"Vzz_1e21_V_per_m2": 58.4, "asymmetry": 0.23}}}, "structure": {"cell": {"a": 11.207, "b": 5.376, "c": 8.107, "beta": 95.52}, "sites": [["K", "4c", 0.0728, 0, 0.2547], ["Se", "4c", 0.1349, 0.5089, 0.7045], ["Se", "4c", 0.1113, 0.4958, -0.0078], ["Se", "4c", 0.1966, 0.91, 0.6355]], "relaxed_in": "r²SCAN+rVV10", "starting_structure": "a calculated one from the Materials Project"}, "ground_state": {"method": "r²SCAN+rVV10", "program": "dft", "energy_above_hull_meV_per_atom": 67, "magnetic_order": "none"}, "notes_on_the_results": {"notes": ["The remaining notes are on the crystal's structure and ground state.", "The crystal's relaxation moved far from the starting structure.", "Another structure of this formula, one built by analogy with a form of KS₃, in space group P2_1/c, lies 55 meV per atom below the crystal.", "At its size, the gap in r²SCAN+rVV10 is typically 20 to 40% too narrow, by our tests, and can be under half the real one."]}, "run_times": {"this_property": ["r²SCAN+rVV10 single point with electric field gradients (8 atoms, 180 k-points): 40 s on 4 vCPUs (AMD EPYC)."]}}